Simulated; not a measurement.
{"formula": "SrLaSbTe", "space_group": "R3m", "property": "point defect", "of": {"defect": "La vacancy"}, "method": {"name": "r²SCAN+rVV10 supercell at one k-point, searched from several starting structures in PBEsol, corrected for its size, and set against HSE06's band edges", "program": "VASP 6.6.1, with our DFT code for the band edges and the permittivity, and pydefect 0.10.1 for the correction"}, "notes": ["Charges from +3 to −3 were calculated, in a supercell of 48 atoms whose images lie 12.4 Å apart. There, at one mean-value k-point, away from Γ, VASP relaxed 31 defect structures with PBEsol, and then, with r²SCAN+rVV10, the best at each charge that the defect held. A relaxation stops, often at its first step in the second functional, once it is predicted to gain under 4 meV more in the first or 8 meV in the second, and that gain is counted. One that runs out of steps may have up to 50 meV left. The size correction (after Kumagai and Oba) uses a static permittivity of 14.7 to 19.0 by axis.", "The remaining notes are on the crystal's structure and ground state.", "Without spin–orbit coupling, a narrow gap in r²SCAN+rVV10 of a compound of Sb, Te, Hg or Tl can be too wide as well as too narrow.", "With spin–orbit coupling a gap in r²SCAN+rVV10 is usually too narrow, so it needn't be nearer the real one than the gap without."], "caution": "Some of these results are doubtful; see the notes after them.", "structure": {"cell": {"a": 4.674, "c": 22.954}, "sites": [["Sr", "3a", 0, 0, 0], ["La", "3a", 0, 0, 0.4928], ["Sb", "3a", 0, 0, 0.7514], ["Te", "3a", 0, 0, 0.2448]], "relaxed_in": "r²SCAN+rVV10", "starting_structure": "a calculated one from the Alexandria database"}, "values": {"host_band_gap_eV": 0.91, "stable_charges": [2, 1, -3], "further_charges_may_be_stable": true, "transition_levels": [{"charges": "+2/+1", "above_valence_band_eV": 0.17, "below_conduction_band_eV": 0.74}, {"charges": "+1/-3", "above_valence_band_eV": 0.59, "below_conduction_band_eV": 0.32}], "formation_energy_with_fermi_level_at_valence_band_top_eV": {"+3": 2.33, "+2": 2.27, "+1": 2.44, "-1": 3.76, "-2": 4.27, "-3": 4.82}, "formation_energy_with_fermi_level_in_mid_gap_eV": 2.9, "growth_for_these_energies": {"favours_the_defect": "most", "chemical_potentials_from_elements_at_0_K_eV": {"La": -2.95}, "in_equilibrium_with": ["the phases into which the crystal would decompose, in its place", "solid LaSb from the Materials Project", "solid LaSb₂ from the Materials Project"]}, "opposite_growth": {"chemical_potentials_from_elements_at_0_K_eV": {"La": -0.51}, "in_equilibrium_with": ["the phases into which the crystal would decompose, in its place", "solid LaSb from the Materials Project", "solid SrTe from the Materials Project", "solid Sr₃LaSb₃ (structure by analogy)", "solid La₆Sb₅Te from Alexandria"], "adds_to_formation_energy_eV": 2.44}, "unpaired_electrons": {"+2": 1, "+1": 0, "-3": 0}, "capture_of_a_carrier": {"charge_before": -3, "captures": "hole", "zero_phonon_line_eV": 0.55, "relaxation_energy_eV": null, "mean_phonon_energy_meV": null, "huang_rhys_factor": null, "classical_barrier_to_nonradiative_capture_eV": null, "emission_peak_if_radiative_eV": null, "emission_width_at_300_K_eV": null}}, "ground_state": {"method": "r²SCAN+rVV10", "program": "our DFT code", "energy_above_hull_meV_per_atom": 66, "magnetic_order": "none"}, "notes_on_the_results": {"notes": ["Aligned by the mean electrostatic potential, HSE06's valence-band top lies 0.13 eV below r²SCAN+rVV10's, and its conduction-band bottom 0.06 eV above r²SCAN+rVV10's, whose gap is 0.73 eV with the supercell's settings. These values leave out spin–orbit coupling, which narrows the ground state's gap by 0.20 eV. Unless it is said below, a deep level stays put while those edges move, so its depth changes by that edge's shift.", "The level (+1/−3) takes more than one electron at once (negative U), and there the charge 0 lies 0.30 eV higher by a hydrogen-like estimate, −1 lies 0.13 eV higher and −2 lies 0.05 eV higher.", "At a charge of −3, its 3 nearest Sb (at first 3.20 Å away) move about 0.05 Å outwards, and its 3 nearest Te (at first 3.34 Å away) move about 0.1 Å outwards. At a charge of +1, one Sb atom nearby moves 2.5 Å, into the empty site, and then has 2 Sb at 2.90 Å. At a charge of +2, with one unpaired electron and 60% of the atoms' spin on one Sb, one Sb atom nearby moves 2.6 Å, into the empty site, and then has 2 Sb at 2.83 Å.", "At a charge of +3 it or the atoms near it can rearrange, but the best such structure that was found misses being stable by 0.07 eV where it comes nearest: one Sb atom nearby moves 3.6 Å, into the empty site, and then has 2 Sb at 2.85 Å and 1 Te at 2.96 Å.", "These energies put the crystal 66 meV per atom above its competing phases of other formulas, so it is taken as level with them, which narrows the chemical potentials' range or fixes them.", "At a charge of −3 the defect can capture a hole from the valence-band top, which frees 0.55 eV. The energy that the atoms then give to phonons is uncertain, since before they move the captured carrier may lie partly in a band, so it isn't given, and nor is what follows from it. Any error in HSE06's gap passes into these energies. This capture is at the level (−2/−3), 0.55 eV above the valence-band top and 0.36 eV below the conduction-band bottom. That isn't among the levels above, since the state at a charge of −2 misses being stable by 0.05 eV where it comes nearest. In that state, with one unpaired electron and 46% of the atoms' spin on one Sb, its 3 nearest Sb (at first 3.20 Å away) move by under 0.05 Å on average, and its 3 nearest Te (at first 3.34 Å away) move about 0.1 Å outwards.", "At a charge of −1 or above, the vacancy's holes can bond the anions around it in many ways. So further starting structures brought those anions together, or moved one towards the empty site. The most promising new structures, if any, were also relaxed in r²SCAN+rVV10, and count where it finds them clearly lower. A still lower one isn't ruled out. Much of the conduction-band bottom lies on La, whose 4f levels r²SCAN+rVV10 misplaces, so the defect's levels are less sure than usual. That near the valence-band top, and at so high a charge, (+2/+1) may not lie in the gap at all, given the error of the correction for the cell's size.", "No growth is in equilibrium with so unstable a crystal. Its own atoms' chemical potentials are on average 0.07 eV higher than those that are used, and one element's may be many times that, which would shift the formation energies, but not the levels.", "The size correction reaches 1.6 eV, so the energy at a charge of −3 is less sure. Only the nearest neighbours are listed, so longer bonds may be left out."], "on_the_method": {"known_error": "This sort of defect wasn't checked systematically, but donors' levels deeper than 0.1 eV were 0.4 eV from measured ones on average, and anion vacancies' 0.6 eV; formation energies were 0.5 eV off for Schottky and Frenkel pairs, nearly all in halides, and a like calculation of neutral oxygen vacancies was 0.8 eV off."}}, "run_times": {"this_property": ["Our DFT code, r²SCAN single point, 2 runs (4 atoms): 5 s (64 k-points) and 9 s (256 k-points) on 4 vCPUs (AMD EPYC).", "Our DFT code, r²SCAN single point with band energies, 3 runs (4 atoms): from 6 s (108 k-points, bands at 4 k-points) to 13 s (196 k-points, bands at 98 k-points) on 4 vCPUs (AMD EPYC), summing to 27 s.", "Our DFT code, HSE06 single point (4 atoms, 108 k-points): 15 s on 16 vCPUs (AMD EPYC).", "Our DFT code, r²SCAN DFPT Γ-point phonons, permittivity and Born charges with their ground state (4 atoms, 196 k-points, further k-points of its own for the field's response): 38 s on 16 vCPUs (AMD EPYC).", "pydefect, finite-size charge corrections, 39 runs: 2 to 4 s each on 4 vCPUs, summing to 96 s.", "Its runs, timed or not, include those on the perfect crystal, and any on an element, but not those behind its hull of competing phases."]}}